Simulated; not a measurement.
{"formula": "MgCr2O4", "space_group": "Cmcm", "property": "the elastic constants, and the bulk, shear and Young's moduli", "method": {"name": "small strains, starting from the crystal as relaxed in rVV10", "program": "VASP 6.6.1", "run_in": "rVV10", "as_run": ["VASP strained the relaxed crystal, in rVV10."], "in_general": "The cell is strained slightly along each independent direction, its atoms are relaxed, and the elastic constants are read from the stresses, in the ground state's own method and magnetic order. The moduli are Hill's means for a dense polycrystal at 0 K. They say how a perfect crystal gives at first, and nothing of when it yields or breaks. Our DFT code, VASP or ABINIT gives the forces and stresses, and our own scripts fit the constants to them. Outside our DFT code they also relax the atoms, and they correct VASP's stress for its cutoff."}, "notes": ["VASP strained the relaxed crystal, in rVV10."], "values": {"bulk_modulus_in_GPa": 187, "shear_modulus_in_GPa": 91, "Young's_modulus_in_GPa": 236}, "structure": {"cell": {"a": 2.863, "b": 9.594, "c": 9.781}, "sites": [["Mg", "4c", 0, 0.1135, 0.25], ["Cr", "8f", 0, 0.368, 0.0716], ["O", "4a", 0, 0, 0], ["O", "4c", 0, 0.4626, 0.25], ["O", "8f", 0, 0.2721, 0.6147]], "relaxed_in": "rVV10", "starting_structure": "a calculated one from the Materials Project"}, "notes_on_the_results": {"notes": ["Elastic constants in GPa (atoms relaxed under strains of about 1%, x along a and y in the plane of a and b, averaged over magnetic domains): C₁₁ = 336, C₁₂ = 125, C₁₃ = 79.1, C₂₂ = 335, C₂₃ = 130, C₃₃ = 349, C₄₄ = 115, C₅₅ = 40.7, C₆₆ = 113.", "A polycrystal, by Hill's mean: bulk modulus 187 GPa, shear modulus 91.4 GPa, Young's modulus 236 GPa, Poisson's ratio 0.29."]}, "run_times": {"this_calculation": ["The learned potential PET-OMat, finite-difference Hessian to precondition DFT's relaxation, 9 runs (28 atoms): 9 to 11 s each on 4 vCPUs (AMD EPYC), summing to 93 s.", "VASP, rVV10 relaxation in a fixed cell for the elastic constants, 9 runs (28 atoms, 90 k-points, spin-polarised): from 16 min (2 steps) to 36 min (4 steps) on 32 vCPUs, summing to 3.6 h.", "Together these used 115 vCPU-hours."]}}